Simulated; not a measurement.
{"material": "amorphous SiO₂/largely crystalline HfO₂ with an oxide layer of 75% Nb and 25% Sn", "family": "dipole layers between amorphous silica and largely crystalline hafnia", "design": {"dopant": "Nb", "codopant": "Sn", "share": 25}, "added_cations_1e14_per_cm2": {"Nb": 5.44, "Sn": 1.81}, "method": "Learned potentials made this structure. NEP89 quenched the two films, and PET-MAD relaxed them, and then, with every mass set to 25 u, melted the middle of the stack at 5000 K, held it at 3200 K for 4.5 ps, cooled it to 1400 K in 9 ps and then to 100 K, and relaxed it. r²SCAN at 500 eV (PAW, Γ point, dipole correction) then relaxed it for up to 12 steps, towards 0.12 eV/Å. Atoms tagged 0 stayed where the potentials put them, and those tagged 2 moved as one body. The undoped stacks' and crystalline oxides' values were calculated beforehand in the DFT code, with the same PAW files. A threshold shift is the vacuum step of a blank, which is the same stack with a layer of HfO₂, less this stack's.", "check_against_measurements": "This method missed its check: for six elements, differences between mean shifts were 0.32 V off, where 0.25 was allowed and predicting no change gives 0.44. That supports a large change's direction, and not its size. The other quantities are unchecked. No measured shift was compared for Nb. No measured shift was compared for Sn.", "limits": "There is no silicon channel, gate metal or fixed charge, and the layer was put at the interface by hand. The potentials have no explicit long-range electrostatics. PET-MAD's energies favour large dipoles more than r²SCAN's do, so it probably exaggerates differences between layers. The slab's free faces can set its gap. The melt's height is fixed by an assumed volume for each oxide, which the added thickness mostly repeats.", "note": "This is one small glass. Its step scatters from glass to glass by 0.6 to 1.2 V, depending on the layer, so only the mean of many is a prediction. A state's shares are as the DFT code divides it among the atoms, and another division would give other shares.", "zero_of_the_shifts": "The blank only adds HfO₂ to HfO₂, which should shift nothing, yet its vacuum step lies 0.26 ± 0.05 V from that of the stack with no layer, for an unknown cause. So the zero of these shifts is unsure by about that much, and those from the blank were mostly more negative than the measured ones. This layer's mean shift is negative from the blank and positive from the stack with no layer, so the calculation doesn't show which way it moves a threshold.", "threshold_shift_of_all_cells_V": {"mean": -0.261, "standard_error": 0.077, "cells": 123, "mean_from_the_stack_with_no_layer": 0.012}, "r2SCAN": {"vacuum_step_hafnia_less_silica_eV": -2.165, "slab_gap_eV": 3.568, "highest_filled_state_shares": {"O": 0.94, "Si": 0.0, "Hf": 0.06, "Nb": 0.0, "Sn": 0.0}, "lowest_empty_state_shares": {"O": 0.34, "Si": 0.0, "Hf": 0.07, "Nb": 0.57, "Sn": 0.02}, "threshold_shift_V": 0.463, "largest_force_left_eV_per_angstrom": 0.099, "dopants": {"Nb": {"effective_coordination_number": 4.32, "oxygen_bond_angstrom": 1.902, "share_of_its_oxygens_on_Si": 0.08, "share_of_its_oxygens_on_Hf": 0.67}, "Sn": {"effective_coordination_number": 4.79, "oxygen_bond_angstrom": 2.008, "share_of_its_oxygens_on_Si": 0.4, "share_of_its_oxygens_on_Hf": 0.5}}, "Si_O_Si_bridges": 45, "oxygens_on_one_Si": 6, "O_O_bonds": 0}, "structure_from_the_learned_potentials": {"cell_angstrom": [10.5, 10.5, 30.0], "elements": "O O O O O Si Si Si Si O Si Si O O O O O O O O Si Si O O Si Si O O O O Si O O Si Si O O Si O O Si Si Si Si O Si O O O O O O Si Si O O O Si O O O O O Si O O O O O Si O O Hf O Hf Hf Hf Hf O O O O O O O O O O O Hf O O O O O O O O O O O O O O Hf Hf Hf O O O O O Hf Hf Hf O O O O O Hf Hf Hf Hf Hf Hf O Hf O Hf Hf O O O O O Hf Hf O O Hf O O O Nb O Nb O O O O O O O O O Nb Sn O O O Nb O O Nb Sn O O O Nb O", "tags": "011010011110010011100101011000111100001111111011100001110000000000111001221111211121211221222121121212211212212121211212122122221122111121222112111111111111111111111111111", "positions_angstrom": [[1.5, 6.109, 8.789], [0.442, 1.928, 11.863], [0.86, 9.959, 11.663], [9.453, 1.032, 5.462], [1.783, 6.753, 20.773], [4.208, 8.184, 6.467], [9.647, 2.476, 6.257], [7.146, 8.777, 13.79], [1.981, 9.008, 10.994], [3.74, 6.65, 10.063], [7.02, 4.67, 9.792], [3.072, 6.487, 8.656], [7.533, 4.379, 8.158], [9.664, 4.772, 12.553], [8.498, 3.562, 5.844], [2.8, 2.696, 7.781], [1.96, 1.582, 9.885], [0.735, 4.03, 10.52], [2.458, 7.798, 12.0], [9.347, 2.106, 7.82], [7.524, 4.675, 6.572], [9.849, 4.8, 10.938], [7.769, 8.031, 7.901], [5.016, 3.43, 13.334], [6.704, 9.218, 7.931], [0.311, 7.095, 9.137], [0.497, 8.174, 14.34], [3.265, 4.152, 5.697], [8.193, 6.123, 6.187], [9.105, 8.671, 5.661], [1.597, 2.719, 10.99], [6.42, 9.754, 16.844], [9.537, 0.6, 9.886], [7.215, 0.77, 12.29], [9.963, 10.041, 5.973], [0.976, 9.902, 5.454], [5.645, 8.907, 6.746], [2.952, 1.328, 8.646], [6.022, 0.487, 11.139], [7.348, 2.343, 12.57], [6.623, 6.836, 11.737], [3.744, 6.878, 11.639], [10.174, 0.548, 11.389], [4.475, 3.978, 11.874], [9.909, 6.291, 10.24], [2.338, 2.895, 6.224], [8.787, 0.267, 12.17], [3.115, 3.108, 11.49], [6.912, 6.27, 10.203], [3.351, 7.867, 7.82], [0.69, 3.065, 6.092], [9.98, 10.101, 7.596], [4.397, 5.188, 6.335], [4.951, 10.259, 10.11], [5.847, 9.143, 9.332], [3.793, 5.409, 12.274], [5.934, 4.643, 6.132], [2.359, 10.478, 6.069], [3.961, 5.355, 7.903], [3.424, 9.337, 5.647], [2.252, 0.192, 7.701], [2.692, 1.472, 5.474], [4.458, 0.77, 8.909], [8.807, 7.499, 6.794], [10.143, 7.243, 7.657], [4.354, 6.725, 5.72], [1.095, 8.397, 9.744], [8.397, 4.105, 10.497], [5.636, 4.014, 10.594], [9.003, 0.622, 8.377], [7.481, 0.161, 7.947], [3.461, 9.715, 10.652], [3.932, 4.978, 24.117], [5.082, 3.226, 24.542], [8.106, 8.294, 20.543], [2.642, 1.098, 17.091], [5.854, 6.608, 18.678], [8.033, 1.67, 20.442], [10.332, 3.236, 24.546], [1.613, 8.579, 18.824], [9.445, 6.649, 20.804], [9.205, 3.229, 20.54], [2.64, 3.234, 24.493], [4.084, 10.078, 17.541], [5.402, 4.978, 22.728], [3.745, 1.669, 15.474], [9.423, 0.715, 19.415], [5.401, 8.479, 22.726], [10.328, 10.235, 24.541], [0.269, 6.907, 19.198], [7.886, 10.234, 24.491], [7.928, 8.483, 22.534], [5.403, 1.481, 22.723], [1.609, 5.216, 18.632], [2.637, 10.231, 24.488], [6.52, 1.383, 18.755], [3.993, 3.22, 20.689], [2.681, 1.486, 22.534], [7.37, 6.624, 17.03], [2.679, 8.485, 22.529], [3.161, 4.37, 15.464], [5.079, 10.23, 24.538], [5.077, 6.728, 24.541], [1.45, 0.911, 18.807], [2.693, 4.796, 20.398], [1.267, 10.236, 23.016], [2.669, 1.553, 20.379], [7.93, 4.982, 22.536], [10.328, 6.732, 24.542], [6.964, 10.158, 20.808], [7.885, 6.736, 24.492], [6.814, 6.655, 20.725], [6.521, 3.23, 23.016], [5.521, 9.915, 19.042], [1.27, 3.236, 23.018], [6.596, 1.755, 15.528], [4.395, 5.251, 19.245], [7.932, 1.485, 22.535], [8.927, 10.392, 17.07], [7.889, 3.234, 24.493], [8.303, 4.942, 20.358], [3.93, 8.479, 24.114], [9.18, 8.483, 24.119], [5.29, 3.351, 19.102], [6.516, 6.73, 23.017], [9.183, 4.982, 24.12], [2.636, 6.735, 24.484], [3.935, 1.48, 24.117], [6.644, 3.214, 20.786], [8.369, 4.799, 16.91], [6.518, 10.231, 23.016], [0.151, 8.485, 22.729], [4.068, 10.462, 20.347], [3.727, 2.043, 18.577], [1.105, 10.24, 16.654], [1.632, 2.847, 16.907], [9.184, 1.485, 24.12], [2.824, 8.727, 20.414], [0.153, 1.489, 22.73], [2.681, 4.98, 22.532], [1.266, 6.734, 23.013], [10.308, 4.843, 16.212], [1.596, 10.255, 20.993], [0.151, 4.984, 22.727], [1.265, 8.316, 15.843], [9.795, 8.762, 19.633], [4.63, 3.256, 15.276], [5.174, 7.574, 11.896], [6.735, 10.322, 13.51], [1.497, 3.239, 20.86], [4.755, 7.299, 17.073], [7.716, 4.363, 15.099], [7.093, 8.434, 18.794], [5.34, 3.62, 16.983], [10.135, 8.061, 17.272], [6.94, 4.776, 18.744], [4.736, 8.79, 16.052], [7.91, 4.1, 13.197], [8.416, 2.797, 17.397], [8.337, 8.589, 14.84], [6.678, 5.524, 12.669], [1.562, 4.702, 16.718], [1.906, 6.61, 16.337], [5.79, 8.243, 14.576], [0.072, 10.112, 18.407], [8.144, 8.468, 16.778], [3.067, 8.992, 15.282], [4.642, 8.101, 19.626], [7.549, 7.998, 12.4], [7.484, 1.278, 16.962], [9.394, 5.512, 18.632]]}, "structure_after_r2SCAN": {"cell_angstrom": [10.5, 10.5, 30.0], "elements": "O O O O O Si Si Si Si O Si Si O O O O O O O O Si Si O O Si Si O O O O Si O O Si Si O O Si O O Si Si Si Si O Si O O O O O O Si Si O O O Si O O O O O Si O O O O O Si O O Hf O Hf Hf Hf Hf O O O O O O O O O O O Hf O O O O O O O O O O O O O O Hf Hf Hf O O O O O Hf Hf Hf O O O O O Hf Hf Hf Hf Hf Hf O Hf O Hf Hf O O O O O Hf Hf O O Hf O O O Nb O Nb O O O O O O O O O Nb Sn O O O Nb O O Nb Sn O O O Nb O", "tags": "011010011110010011100101011000111100001111111011100001110000000000111001221111211121211221222121121212211212212121211212122122221122111121222112111111111111111111111111111", "positions_angstrom": [[1.5, 6.109, 8.789], [0.433, 1.914, 11.854], [0.895, 9.954, 11.667], [9.453, 1.032, 5.462], [1.908, 6.462, 20.562], [4.208, 8.184, 6.467], [9.647, 2.476, 6.257], [7.245, 8.664, 13.658], [1.999, 8.984, 10.994], [3.743, 6.617, 10.062], [6.998, 4.647, 9.75], [3.072, 6.487, 8.656], [7.533, 4.379, 8.158], [9.692, 4.746, 12.516], [8.498, 3.562, 5.844], [2.8, 2.696, 7.781], [1.954, 1.555, 9.883], [0.696, 3.988, 10.448], [2.49, 7.777, 11.997], [9.347, 2.106, 7.82], [7.524, 4.675, 6.572], [9.847, 4.791, 10.9], [7.769, 8.031, 7.901], [5.076, 3.323, 13.194], [6.704, 9.218, 7.931], [0.309, 7.092, 9.131], [0.568, 7.896, 14.174], [3.265, 4.152, 5.697], [8.193, 6.123, 6.187], [9.105, 8.671, 5.661], [1.57, 2.704, 10.959], [6.53, 9.498, 16.703], [9.541, 0.6, 9.886], [7.243, 0.673, 12.233], [9.963, 10.041, 5.973], [0.976, 9.902, 5.454], [5.645, 8.907, 6.746], [2.952, 1.328, 8.646], [6.036, 0.444, 11.099], [7.401, 2.243, 12.479], [6.64, 6.799, 11.653], [3.772, 6.856, 11.631], [10.192, 0.517, 11.38], [4.471, 3.95, 11.805], [9.89, 6.275, 10.21], [2.338, 2.895, 6.224], [8.821, 0.165, 12.164], [3.074, 3.133, 11.455], [6.875, 6.243, 10.121], [3.351, 7.867, 7.82], [0.69, 3.065, 6.092], [9.98, 10.101, 7.596], [4.397, 5.188, 6.335], [4.947, 10.23, 10.088], [5.836, 9.113, 9.315], [3.848, 5.387, 12.275], [5.934, 4.643, 6.132], [2.359, 10.478, 6.069], [3.961, 5.355, 7.903], [3.424, 9.337, 5.647], [2.252, 0.192, 7.701], [2.692, 1.472, 5.474], [4.458, 0.77, 8.909], [8.807, 7.499, 6.794], [10.143, 7.243, 7.657], [4.354, 6.725, 5.72], [1.09, 8.382, 9.759], [8.362, 4.101, 10.513], [5.617, 3.983, 10.52], [9.003, 0.622, 8.377], [7.481, 0.161, 7.947], [3.47, 9.691, 10.64], [4.067, 4.682, 23.909], [5.217, 2.931, 24.334], [8.24, 8.006, 20.343], [2.758, 0.824, 16.864], [5.961, 6.321, 18.482], [8.159, 1.392, 20.242], [10.467, 2.941, 24.338], [1.75, 8.28, 18.597], [9.58, 6.361, 20.612], [9.327, 2.947, 20.351], [2.775, 2.939, 24.285], [4.19, 9.804, 17.364], [5.537, 4.682, 22.52], [3.905, 1.436, 15.304], [9.537, 0.417, 19.241], [5.536, 8.184, 22.517], [10.463, 9.94, 24.333], [0.384, 6.61, 18.996], [8.022, 9.938, 24.283], [8.063, 8.188, 22.326], [5.538, 1.186, 22.515], [1.714, 4.886, 18.426], [2.772, 9.936, 24.28], [6.635, 1.11, 18.586], [4.111, 2.92, 20.498], [2.816, 1.191, 22.325], [7.478, 6.36, 16.843], [2.814, 8.19, 22.321], [3.265, 4.103, 15.316], [5.214, 9.934, 24.33], [5.212, 6.432, 24.332], [1.568, 0.632, 18.595], [2.81, 4.501, 20.187], [1.402, 9.941, 22.807], [2.789, 1.262, 20.164], [8.065, 4.687, 22.328], [10.463, 6.437, 24.334], [7.084, 9.86, 20.613], [8.02, 6.441, 24.283], [6.947, 6.372, 20.533], [6.656, 2.935, 22.808], [5.657, 9.637, 18.858], [1.406, 2.941, 22.809], [6.735, 1.498, 15.395], [4.519, 4.97, 19.083], [8.067, 1.19, 22.327], [9.075, 10.098, 16.912], [8.024, 2.938, 24.285], [8.426, 4.654, 20.162], [4.065, 8.184, 23.906], [9.315, 8.187, 23.911], [5.408, 3.062, 18.921], [6.652, 6.434, 22.809], [9.318, 4.687, 23.912], [2.771, 6.439, 24.276], [4.07, 1.184, 23.909], [6.772, 2.936, 20.598], [8.456, 4.511, 16.731], [6.653, 9.936, 22.808], [0.286, 8.19, 22.521], [4.178, 10.179, 20.135], [3.822, 1.782, 18.359], [1.218, 9.949, 16.459], [1.691, 2.537, 16.649], [9.319, 1.19, 23.912], [2.947, 8.434, 20.198], [0.288, 1.193, 22.522], [2.816, 4.684, 22.323], [1.4, 6.438, 22.805], [10.37, 4.537, 15.999], [1.703, 9.954, 20.774], [0.286, 4.688, 22.519], [1.366, 8.023, 15.658], [9.936, 8.464, 19.442], [4.762, 3.046, 15.132], [5.207, 7.553, 11.854], [6.747, 10.187, 13.42], [1.622, 2.944, 20.656], [4.855, 7.023, 16.901], [7.697, 4.111, 14.955], [7.227, 8.143, 18.602], [5.463, 3.401, 16.835], [10.233, 7.76, 17.08], [7.061, 4.493, 18.56], [4.832, 8.529, 15.897], [7.923, 4.027, 13.041], [8.539, 2.527, 17.26], [8.465, 8.469, 14.676], [6.718, 5.5, 12.606], [1.628, 4.393, 16.508], [1.969, 6.301, 16.135], [5.942, 8.036, 14.454], [0.202, 9.824, 18.22], [8.252, 8.197, 16.591], [3.173, 8.701, 15.1], [4.779, 7.823, 19.444], [7.629, 7.941, 12.241], [7.63, 1.001, 16.802], [9.509, 5.229, 18.439]]}, "run_times": ["melt and quench of 2 cells with the learned potential PET-MAD, 64 runs (171 atoms): 3,361 to 6,929 s each on 4 vCPUs (AMD EPYC, Intel Xeon).", "r²SCAN relaxation, 128 runs (171 atoms): 155 to 892 s each on 16 vCPUs (AMD EPYC, Intel Xeon).", "HSE06 single point, 4 runs (171 atoms): 633 to 824 s each on 16 vCPUs (AMD EPYC, Intel Xeon)."]}